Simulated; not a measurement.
{"formula": "Rb5CuP2", "space_group": "P6_3/mmc", "property": "spin–orbit splittings at the band edges", "method": {"name": "r²SCAN with spin–orbit coupling", "program": "dft", "known_error": "In our tests on 11 semiconductors with no atom heavier than tellurium, r²SCAN's split-off energies were typically 5% under the measured ones (in Carrier and Wei, arXiv:cond-mat/0403409), while its gaps are usually too narrow, and its spin splittings have had only one test against measurement (Sakano et al., arXiv:1205.3005)."}, "notes": ["The bands, and so the gap, were made self-consistent with spin–orbit coupling, with no atom moved.", "The crystal has an inversion, which with time reversal keeps every level twofold, so no band's spins are split."], "caution": "The crystal's structure or ground state is in some doubt; see the notes after the results.", "structure": {"cell": {"a": 5.849, "c": 18.6}, "sites": [["Rb", "2c", "1/3", "2/3", 0.25], ["Rb", "4e", 0, 0, 0.1482], ["Rb", "4f", "1/3", "2/3", 0.0497], ["Cu", "2d", "1/3", "2/3", 0.75], ["P", "4f", "1/3", "2/3", 0.631]], "relaxed_in": "r²SCAN+rVV10", "starting_structure": "a guess, made by putting other elements into another crystal's structure, and relaxing or resizing it with learned potentials"}, "values": {"r²SCAN_gap_without_the_coupling_eV": 0.41, "r²SCAN_gap_with_the_coupling_eV": 0.42, "valence_top_at": "M", "conduction_bottom_at": "Γ", "valence_spin_splitting_meV": 0, "valence_spin_splitting_coefficient_α_eV_Å": 0, "conduction_spin_splitting_meV": 0, "conduction_spin_splitting_coefficient_α_eV_Å": 0}, "ground_state": {"method": "r²SCAN+rVV10", "program": "dft", "energy_above_hull_meV_per_atom": 0, "magnetic_order": "none"}, "notes_on_the_results": {"notes": ["Without the coupling, neither edge is a threefold level that lies clear of the other bands, so no split-off energy is given.", "The remaining notes are on the crystal's structure and ground state.", "In r²SCAN+rVV10, a gap as narrow as this crystal's is often half the real one, or less."]}, "run_times": {"this_property": ["r²SCAN single point, 2 runs (16 atoms): 9 s (32 k-points) and 24 s (98 k-points) on 4 vCPUs (Intel Xeon).", "r²SCAN single point with band energies (16 atoms, 54 k-points, bands at 45 k-points): 17 s on 16 vCPUs (Intel Xeon).", "r²SCAN single point with band energies, 2 runs (16 atoms, 54 k-points): 24 s (bands at 10 k-points) and 30 s (bands at 18 k-points) on 4 vCPUs (Intel Xeon).", "r²SCAN+SOC single point with band energies (16 atoms, 50 k-points, with a search for the band edges over many further k-points): 30 s on 16 vCPUs (Intel Xeon).", "Together these used 18 vCPU-minutes."]}}